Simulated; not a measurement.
{"material": "Yb₃Si₅ on GaP(110)", "family": "semiconductors under one contact", "design": {"semiconductor": "GaP", "face": "(110)", "contact": "Yb3Si5"}, "name": "Yb₃Si₅ on GaP(110)", "semiconductor": "GaP", "semiconductor_face": "(110)", "contact": "Yb3Si5", "contact_structure": "AlB₂ type with ordered vacancies", "contact_space_group": "P-62m", "spin": "none, so any magnetic order is left out", "terminating_element": null, "segregated_element": null, "method": "Periodic cells of alternating semiconductor and contact, each with two interfaces and its own orientation of the contact, which takes the strain. The learned potential PET-MAD chose each cell's endings and arrangement. Our DFT code then relaxed all but the semiconductor's middle in r²SCAN (PAW, 480 eV). A barrier joins r²SCAN's Fermi level to the bulk's HSE06 band edges through the electrostatic potential in that middle, with spin–orbit coupling in the valence edge. It and the interface energy are means of the cell's two interfaces. The interface energy is against the bulk semiconductor and the strained contact, whose strain energy is r²SCAN's, at the chemical potentials given, which are in the middle of any range that is left free, and against the pure element for any added atoms. What any stress in that crystal adds to their difference is taken out. The comparison with measurements doesn't test that strain energy. The interface energy with no reservoir has each cell at the potentials that favour it least, of those that the two crystals allow. A relaxation has settled once its forces are under 0.12 eV/Å and the next step promises under 0.03 eV, or once they are under 0.35 eV/Å and two steps have gained under 0.03 eV.", "check_against_measurements": {"summary": "The calculated electron barriers were compared with 84 published values, for cleanly laid metals and a few silicides on 16 semiconductors, and their difference between two semiconductors under one contact was 0.42 eV off (root mean square), or 0.38 eV without two partly finished cases. Diamond, SiC, GaN and ZnO were then set aside, as their barriers had been 0.6 to 1.2 eV off in separate checks of changing the contact, and on the other eleven it was 0.30 eV off, against 0.58 eV for predicting none, with barriers that were 0.16 eV too low on average, and nearly 0.4 eV on ZnS, ZnTe and CdTe. The difference between two contacts on one III–V crystal was worse than predicting none, and so was that between two nitrides or other such compounds on Si or Ge. On Ge, counting a later comparison, six of the seven contacts that were calculated under 0.35 eV measure 0.49 to 0.60. The ordered alloys, InAs, GaSb, AlSb, AlP, BP, BAs, BeTe, CdSe, the polar faces of CdS, compound contacts on any of these but Si and Ge, hole barriers, interface energies and the effect of changing the face are unchecked.", "properties": {"electron barrier": {"bar": "missed, with an error in a change of 0.42 eV, against a bar of 0.40 and 1.50 for predicting no change, once two partly finished cases are counted", "least_change_taken_as_resolved": "0.45 eV"}}, "failed": {"a barrier's change between two contacts on one III–V crystal": "an error in a change of 0.22 eV, against a bar of 0.40 and 0.17 for predicting no change", "a barrier's change between two nitrides or other such compounds on Si or Ge": "an error in a change of 0.36 eV, against a bar of 0.40 and 0.26 for predicting no change"}}, "notes": ["every interface is clean and at 0 K; the search lets the outer 3 to 4 Å of each crystal mix, which for a reactive metal can take up most or all of the contact, as that may be only 11 Å thick", "the search is short and can miss the lowest arrangement, and the barriers have no image lowering or band bending", "the k-mesh is shifted to leave out the zone's centre, so states at a band's very edge aren't sampled; a negative barrier means that the Fermi level lies in the band, and its size is rough", "VASP supplied the band edges' small steps from the k-mesh to the true extrema, and the spin–orbit shift"], "caution": "Some of these results are doubtful; see the notes after them.", "electron_barrier_eV": 1.27, "hole_barrier_eV": 0.97, "hse06_band_gap_eV": 2.23, "interface_energy_J_per_m2": -0.05, "interface_energy_with_no_reservoir_J_per_m2": 0.61, "values_are": "means over the cells", "cells_without_a_result": 0, "barrier_standard_error_eV": 0.14, "barrier_standard_error_is": "from the 0.14 eV by which such a contact's cells usually scatter", "chemical_potentials_against_the_elements_eV": {"Ga": -0.53, "P": -0.53, "Yb": -0.79, "Si": -0.47}, "cells": [{"contact_face": "(11-20)", "contact_strains_percent": [-5.5, -6.4], "area_angstrom2": 84.0, "formula": "Ga59P60Si40Yb32", "electron_barrier_eV": 1.27, "hole_barrier_eV": 0.97, "interface_energy_J_per_m2": -0.05, "k_mesh": [4, 4, 1], "largest_force_eV_per_angstrom": 0.284, "relaxation_settled": false, "thickest_mixed_layer_angstrom": 0.8, "contact_atoms": 72, "contact_atoms_over_3.6_angstrom_from_the_semiconductors": 55, "structure_from_the_learned_potential": {"lattice_angstrom": [[7.707, 0.0, 0.0], [0.0, 10.9, 0.0], [-1.673, -1.189, 47.993]], "species": ["Si", "Si", "Si", "Si", "Si", "Si", "Si", "Si", "Si", "Si", "Yb", "Yb", "Yb", "Yb", "Ga", "Yb", "P", "Yb", "Yb", "P", "Ga", "P", "P", "Ga", "Ga", "P", "Ga", "P", "P", "Ga", "Ga", "Ga", "P", "P", "P", "P", "Ga", "Ga", "P", "Ga", "Ga", "Ga", "Ga", "Ga", "Ga", "P", "P", "P", "P", "Ga", "P", "Ga", "P", "Ga", "P", "Ga", "P", "Ga", "P", "Ga", "P", "Ga", "P", "Ga", "P", "Ga", "P", "Ga", "P", "Ga", "P", "Ga", "P", "Ga", "P", "Ga", "P", "Ga", "P", "Ga", "P", "Ga", "P", "Ga", "P", "Ga", "P", "Ga", "P", "Ga", "P", "Ga", "P", "Ga", "P", "Ga", "P", "Ga", "P", "Ga", "P", "Ga", "P", "Ga", "P", "P", "P", "P", "P", "Ga", "Ga", "Ga", "Ga", "Ga", "Ga", "Ga", "P", "P", "P", "Ga", "P", "Ga", "P", "P", "Ga", "Ga", "Ga", "P", "P", "Ga", "Ga", "P", "P", "P", "Yb", "P", "Yb", "Yb", "Ga", "Yb", "Yb", "Yb", "Yb", "Si", "Si", "Si", "Si", "Si", "Si", "Si", "Si", "Si", "Si", "Yb", "Yb", "Yb", "Yb", "Yb", "Yb", "Si", "Si", "Si", "Si", "Si", "Si", "Si", "Si", "Si", "Si", "Yb", "Yb", "Yb", "Yb", "Yb", "Yb", "Si", "Si", "Si", "Si", "Si", "Si", "Si", "Si", "Si", "Si", "Yb", "Yb", "Yb", "Yb", "Yb", "Yb"], "cartesian_positions_angstrom": [[3.688, 7.017, -18.97], [7.378, 7.032, -18.977], [7.481, 10.903, -18.645], [3.65, 10.887, -18.611], [1.745, 3.43, -17.71], [3.671, 2.121, -17.675], [7.546, 2.106, -17.677], [7.364, 8.87, -17.455], [5.62, 3.424, -17.397], [3.701, 8.808, -17.393], [1.624, 6.545, -16.971], [5.553, 6.42, -16.646], [1.775, 10.943, -16.19], [5.589, 11.045, -16.177], [7.745, 8.693, -14.957], [0.03, 3.422, -14.736], [2.138, 5.403, -14.61], [3.878, 3.269, -14.604], [3.442, 7.925, -14.146], [6.313, 7.082, -13.822], [3.794, 10.886, -13.63], [1.855, 1.422, -13.516], [5.793, 1.412, -13.462], [7.671, 10.817, -13.486], [0.76, 6.267, -12.946], [3.918, 4.19, -11.719], [5.81, 8.19, -11.65], [3.755, 9.462, -11.632], [0.098, 4.212, -11.629], [2.017, 2.81, -11.525], [5.798, 2.834, -11.506], [1.714, 8.082, -11.466], [7.659, 9.624, -11.466], [5.792, 6.815, -9.71], [1.943, 1.378, -9.645], [5.777, 1.384, -9.633], [3.87, 5.43, -9.711], [3.848, 10.887, -9.665], [1.939, 6.801, -9.531], [0.011, 5.445, -9.601], [7.705, 10.963, -9.563], [5.795, 8.17, -7.75], [1.949, 2.731, -7.706], [5.756, 2.725, -7.693], [1.945, 8.185, -7.654], [3.872, 9.541, -7.721], [3.858, 4.111, -7.728], [7.699, 4.062, -7.7], [7.72, 9.541, -7.687], [0.001, 0.006, -5.769], [5.784, 6.819, -5.801], [-0.003, 5.446, -5.783], [5.78, 1.364, -5.774], [3.862, 0.002, -5.781], [1.93, 6.804, -5.756], [3.862, 5.452, -5.787], [1.933, 1.362, -5.782], [1.927, 2.725, -3.854], [0.0, 9.538, -3.854], [1.927, 8.175, -3.854], [0.0, 4.088, -3.854], [5.781, 2.725, -3.854], [3.854, 9.538, -3.854], [5.781, 8.175, -3.854], [3.854, 4.088, -3.854], [3.854, 5.45, -1.927], [1.927, 1.362, -1.927], [3.854, 0.0, -1.927], [1.927, 6.812, -1.927], [0.0, 5.45, -1.927], [5.781, 1.362, -1.927], [0.0, 0.0, -1.927], [5.781, 6.812, -1.927], [5.781, 8.175, 0.0], [3.854, 4.088, 0.0], [5.781, 2.725, 0.0], [3.854, 9.538, 0.0], [1.927, 8.175, 0.0], [0.0, 4.088, 0.0], [1.927, 2.725, 0.0], [0.0, 9.538, 0.0], [0.0, 0.0, 1.927], [5.781, 6.812, 1.927], [0.0, 5.45, 1.927], [5.781, 1.362, 1.927], [3.854, 0.0, 1.927], [1.927, 6.812, 1.927], [3.854, 5.45, 1.927], [1.927, 1.362, 1.927], [1.927, 2.725, 3.854], [0.0, 9.538, 3.854], [1.927, 8.175, 3.854], [0.0, 4.088, 3.854], [5.781, 2.725, 3.854], [3.854, 9.538, 3.854], [5.781, 8.175, 3.854], [3.854, 4.088, 3.854], [3.85, 5.45, 5.765], [1.92, 1.351, 5.768], [3.854, 0.002, 5.781], [1.925, 6.815, 5.791], [-0.004, 5.455, 5.767], [5.782, 1.356, 5.778], [-0.004, -0.012, 5.796], [5.775, 6.812, 5.783], [3.844, 4.076, 7.672], [7.698, 4.089, 7.688], [3.855, 9.532, 7.712], [-0.005, 9.524, 7.738], [1.913, 2.716, 7.682], [5.78, 8.18, 7.704], [1.925, 8.185, 7.718], [5.774, 2.709, 7.707], [0.004, 5.512, 9.56], [3.86, 5.442, 9.582], [3.845, 10.879, 9.643], [1.875, 1.272, 9.569], [5.794, 1.313, 9.629], [5.759, 6.836, 9.643], [7.664, 10.796, 9.737], [1.949, 6.837, 9.66], [1.993, 2.716, 11.353], [3.923, 4.077, 11.431], [0.059, 4.148, 11.451], [5.842, 2.756, 11.477], [5.785, 8.125, 11.613], [1.781, 8.123, 11.63], [3.8, 9.575, 11.693], [7.652, 9.584, 11.791], [3.896, 0.67, 13.01], [7.459, 5.509, 13.348], [1.908, 1.66, 13.559], [5.895, 1.615, 13.588], [5.571, 6.921, 13.706], [2.595, 4.443, 13.821], [1.68, 7.025, 13.786], [1.793, 9.809, 14.378], [5.928, 9.726, 14.392], [5.581, 4.326, 14.547], [0.047, 2.151, 15.79], [3.926, 1.995, 15.891], [3.845, 6.785, 16.083], [7.676, 6.68, 16.128], [3.871, 9.809, 16.781], [0.024, 9.75, 16.917], [2.004, 4.325, 16.913], [5.801, 4.31, 17.034], [5.809, 10.955, 17.483], [1.951, 10.971, 17.472], [1.949, 2.287, 18.172], [5.83, 2.262, 18.218], [1.964, 6.172, 18.388], [5.774, 6.183, 18.422], [0.04, 4.152, 19.465], [3.872, 4.125, 19.46], [0.04, 0.818, 20.025], [3.873, 0.839, 20.036], [0.026, 8.072, 19.651], [3.872, 8.134, 19.589], [1.956, 9.792, 21.179], [5.8, 9.794, 21.173], [1.981, 5.842, 20.838], [5.777, 5.832, 20.858], [1.945, 3.016, 21.586], [5.811, 3.009, 21.573], [1.948, 0.774, 22.539], [5.809, 0.772, 22.535], [1.975, 7.707, 22.164], [5.78, 7.711, 22.165], [0.024, 9.54, 23.586], [3.878, 9.555, 23.609], [0.022, 6.161, 23.895], [3.876, 6.203, 23.968], [0.02, 2.552, 23.893], [3.88, 2.552, 23.881], [1.959, 4.34, 25.26], [5.788, 4.342, 25.268], [1.944, 0.399, 24.95], [5.815, 0.398, 24.952], [1.916, 8.41, 25.717], [5.83, 8.423, 25.721], [1.964, 6.178, 26.634], [5.779, 6.195, 26.627], [1.951, 2.266, 26.297], [5.803, 2.263, 26.302], [0.015, 4.004, 27.73], [3.869, 3.895, 27.836], [0.04, 0.313, 27.514], [3.881, 0.301, 27.483], [0.032, 7.862, 28.106], [3.861, 7.912, 28.027]]}, "structure_relaxed_in_r2scan": {"lattice_angstrom": [[7.707, 0.0, 0.0], [0.0, 10.9, 0.0], [-1.745, -1.199, 46.891]], "species": ["Si", "Si", "Si", "Si", "Si", "Si", "Si", "Si", "Si", "Si", "Yb", "Yb", "Yb", "Yb", "Ga", "Yb", "P", "Yb", "Yb", "P", "Ga", "P", "P", "Ga", "Ga", "P", "Ga", "P", "P", "Ga", "Ga", "Ga", "P", "P", "P", "P", "Ga", "Ga", "P", "Ga", "Ga", "Ga", "Ga", "Ga", "Ga", "P", "P", "P", "P", "Ga", "P", "Ga", "P", "Ga", "P", "Ga", "P", "Ga", "P", "Ga", "P", "Ga", "P", "Ga", "P", "Ga", "P", "Ga", "P", "Ga", "P", "Ga", "P", "Ga", "P", "Ga", "P", "Ga", "P", "Ga", "P", "Ga", "P", "Ga", "P", "Ga", "P", "Ga", "P", "Ga", "P", "Ga", "P", "Ga", "P", "Ga", "P", "Ga", "P", "Ga", "P", "Ga", "P", "Ga", "P", "P", "P", "P", "P", "Ga", "Ga", "Ga", "Ga", "Ga", "Ga", "Ga", "P", "P", "P", "Ga", "P", "Ga", "P", "P", "Ga", "Ga", "Ga", "P", "P", "Ga", "Ga", "P", "P", "P", "Yb", "P", "Yb", "Yb", "Ga", "Yb", "Yb", "Yb", "Yb", "Si", "Si", "Si", "Si", "Si", "Si", "Si", "Si", "Si", "Si", "Yb", "Yb", "Yb", "Yb", "Yb", "Yb", "Si", "Si", "Si", "Si", "Si", "Si", "Si", "Si", "Si", "Si", "Yb", "Yb", "Yb", "Yb", "Yb", "Yb", "Si", "Si", "Si", "Si", "Si", "Si", "Si", "Si", "Si", "Si", "Yb", "Yb", "Yb", "Yb", "Yb", "Yb"], "cartesian_positions_angstrom": [[3.75, 7.069, -18.752], [7.472, 7.095, -18.812], [7.566, 10.941, -18.66], [3.703, 10.913, -18.449], [1.78, 3.5, -17.511], [3.703, 2.111, -17.38], [7.61, 2.06, -17.405], [7.476, 8.945, -17.417], [5.675, 3.488, -17.259], [3.746, 8.831, -17.19], [1.692, 6.66, -16.87], [5.674, 6.561, -16.59], [1.812, 10.909, -16.151], [5.671, 11.008, -16.166], [7.956, 8.665, -14.926], [0.05, 3.316, -14.673], [2.058, 5.304, -14.666], [3.825, 3.237, -14.562], [3.412, 7.788, -14.078], [6.293, 7.152, -13.856], [3.792, 10.826, -13.734], [1.875, 1.42, -13.557], [5.773, 1.419, -13.55], [7.678, 10.831, -13.553], [0.675, 6.199, -13.008], [3.901, 4.193, -11.763], [5.789, 8.206, -11.687], [3.73, 9.452, -11.694], [0.06, 4.18, -11.65], [1.996, 2.799, -11.568], [5.766, 2.799, -11.562], [1.688, 8.074, -11.532], [7.644, 9.633, -11.514], [5.782, 6.816, -9.738], [1.933, 1.377, -9.676], [5.758, 1.372, -9.667], [3.863, 5.427, -9.744], [3.829, 10.87, -9.711], [1.926, 6.796, -9.584], [-0.002, 5.438, -9.629], [7.695, 10.954, -9.601], [5.784, 8.166, -7.771], [1.944, 2.728, -7.73], [5.746, 2.72, -7.722], [1.935, 8.176, -7.689], [3.86, 9.538, -7.747], [3.85, 4.114, -7.751], [7.694, 4.061, -7.718], [7.711, 9.539, -7.713], [-0.002, 0.0, -5.785], [5.781, 6.821, -5.809], [-0.006, 5.444, -5.794], [5.777, 1.364, -5.787], [3.857, -0.004, -5.798], [1.926, 6.808, -5.771], [3.857, 5.45, -5.798], [1.93, 1.364, -5.794], [1.927, 2.725, -3.854], [0.0, 9.538, -3.854], [1.927, 8.175, -3.854], [0.0, 4.088, -3.854], [5.781, 2.725, -3.854], [3.854, 9.538, -3.854], [5.781, 8.175, -3.854], [3.854, 4.088, -3.854], [3.854, 5.45, -1.927], [1.927, 1.362, -1.927], [3.854, 0.0, -1.927], [1.927, 6.812, -1.927], [0.0, 5.45, -1.927], [5.781, 1.362, -1.927], [0.0, 0.0, -1.927], [5.781, 6.812, -1.927], [5.781, 8.175, 0.0], [3.854, 4.088, 0.0], [5.781, 2.725, 0.0], [3.854, 9.538, 0.0], [1.927, 8.175, 0.0], [0.0, 4.088, 0.0], [1.927, 2.725, 0.0], [0.0, 9.538, 0.0], [0.0, 0.0, 1.927], [5.781, 6.812, 1.927], [0.0, 5.45, 1.927], [5.781, 1.362, 1.927], [3.854, 0.0, 1.927], [1.927, 6.812, 1.927], [3.854, 5.45, 1.927], [1.927, 1.362, 1.927], [1.927, 2.725, 3.854], [0.0, 9.538, 3.854], [1.927, 8.175, 3.854], [0.0, 4.088, 3.854], [5.781, 2.725, 3.854], [3.854, 9.538, 3.854], [5.781, 8.175, 3.854], [3.854, 4.088, 3.854], [3.849, 5.442, 5.808], [1.918, 1.37, 5.816], [3.852, 0.001, 5.82], [1.925, 6.828, 5.834], [-0.006, 5.453, 5.806], [5.782, 1.374, 5.823], [-0.006, -0.015, 5.838], [5.772, 6.827, 5.829], [3.845, 4.094, 7.762], [7.695, 4.119, 7.771], [3.851, 9.558, 7.792], [-0.01, 9.543, 7.824], [1.908, 2.728, 7.768], [5.773, 8.18, 7.801], [1.923, 8.192, 7.802], [5.778, 2.716, 7.794], [-0.0, 5.526, 9.692], [3.844, 5.446, 9.716], [3.841, 10.91, 9.758], [1.87, 1.314, 9.702], [5.799, 1.345, 9.761], [5.745, 6.863, 9.79], [7.673, 10.808, 9.865], [1.947, 6.869, 9.79], [1.964, 2.712, 11.555], [3.888, 4.107, 11.61], [0.037, 4.19, 11.62], [5.815, 2.772, 11.657], [5.764, 8.169, 11.815], [1.816, 8.136, 11.827], [3.808, 9.643, 11.828], [7.662, 9.607, 11.959], [3.889, 0.616, 13.373], [7.411, 5.536, 13.569], [1.882, 1.688, 13.804], [5.904, 1.708, 13.831], [5.625, 7.071, 13.968], [2.524, 4.452, 13.932], [1.738, 7.025, 14.034], [1.773, 9.829, 14.522], [5.975, 9.831, 14.548], [5.48, 4.253, 14.718], [0.042, 2.183, 16.016], [3.893, 2.088, 16.094], [3.869, 6.673, 16.208], [7.697, 6.62, 16.285], [3.879, 9.81, 16.876], [0.021, 9.727, 17.048], [1.968, 4.291, 17.075], [5.855, 4.253, 17.22], [5.815, 11.074, 17.431], [1.942, 11.064, 17.427], [1.956, 2.279, 18.429], [5.809, 2.26, 18.491], [1.967, 6.174, 18.488], [5.787, 6.195, 18.494], [0.048, 4.189, 19.48], [3.875, 4.179, 19.474], [0.042, 0.536, 19.817], [3.868, 0.565, 19.847], [0.047, 7.848, 19.821], [3.862, 7.88, 19.795], [1.954, 9.632, 20.998], [5.808, 9.649, 20.91], [1.962, 5.743, 20.951], [5.804, 5.752, 20.899], [1.953, 2.667, 20.984], [5.818, 2.659, 20.965], [1.951, 0.662, 22.197], [5.808, 0.655, 22.172], [1.95, 7.728, 22.27], [5.806, 7.712, 22.146], [-0.043, 9.611, 23.311], [3.947, 9.613, 23.307], [-0.01, 6.062, 23.484], [3.909, 6.048, 23.447], [0.018, 2.455, 23.351], [3.887, 2.451, 23.345], [1.958, 4.24, 24.495], [5.792, 4.267, 24.598], [1.961, 0.365, 24.551], [5.8, 0.483, 24.563], [1.951, 8.174, 24.765], [5.805, 9.36, 25.757], [1.979, 6.104, 25.802], [5.772, 6.302, 25.763], [1.946, 2.317, 25.751], [5.819, 2.336, 25.84], [0.023, 4.156, 26.879], [3.871, 4.083, 26.937], [0.084, 0.503, 26.93], [3.848, 0.568, 26.998], [0.098, 7.864, 27.191], [3.784, 7.916, 27.139]]}}], "notes_on_the_results": {"notes": ["the relaxation of cell 1 stopped before it had settled, so those values aren't a fully relaxed interface's", "a negative interface energy may mean that the two crystals gain by reacting, or may come from where a free chemical potential was put in its range. The barrier is that of the arrangements found, and another search could give a different one", "the search could add or remove atoms at the chemical potentials given, as if from a reservoir, and the interface energy includes what that gained; had the two crystals been their only source, with pure elements left over, the same cells would give 0.61 J/m², or less if those elements reacted in turn", "the learned potential has this contact's own cell up to 6% from r²SCAN's, so its choice of cells is less sure"]}, "run_times": ["structure search with the learned potential PET-MAD (191 atoms): 483 s on 16 vCPUs (Intel Xeon).", "r²SCAN relaxation in our DFT code (191 atoms): 4,510 s on 16 vCPUs (AMD EPYC).", "r²SCAN single point in our DFT code (191 atoms): 1,854 s on 60 vCPUs (AMD EPYC).", "r²SCAN relaxation of the bulk contact, strained and unstrained, in our DFT code (8 atoms): 117 s on 4 vCPUs (AMD EPYC)."]}